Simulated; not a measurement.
{"subject": "Diffusion of S in place of Ni, with one Ni vacancy, along the coincidence interface of Pnma NiSi(010) with two sheets of graphene", "series": ["Vacancies, alone or with a guest, diffusing along the coincidence interface of Pnma NiSi(010) with two sheets of graphene, in which the moving element changes", "Diffusion of S in place of Ni, with one Ni vacancy, along interfaces of NiSi (MnP type), in which the liner or cap changes"], "method": "Plane-wave PAW r²SCAN+rVV10, at a cutoff of 480 eV, with no spin–orbit coupling, zero-point energy, tunnelling or entropy. The periodic cell has 214 sites and one defect, 7.5 Å from its images. Its size is fixed, as are the atoms at its second interface, 15.1 Å away through the NiSi and 6.9 Å on the other side. The sheets were kept from sliding as a whole. The perfect crystal's cell has 96 sites, and meshes that are about as dense. A learned potential proposed the defect's forms and the hops between them, some of several atoms at once, from 4.5 Å into the NiSi, where heights are negative, to 1.0 Å beyond the interface. The guest wasn't tried on the sites of the C or inside that, where it may lie lower. An optimiser of ours then relaxed on r²SCAN+rVV10's forces the forms that might be lowest, and the forms and saddles of the lowest routes, aiming at 0.03 eV/Å, on 3 k-points and with a Gaussian smearing of 0.25 eV. Those runs had no spin. It passed by those of the host's hops that the potential, corrected by the case's DFT results, put about 0.3 eV or more under their route's top. For some lesser hop it found only a path that stays under the route's top, and no saddle. Hops in which atoms pass from site to site in a ring round the cell, or that take an antisite about half its width from the rest of the defect, were left out. Each relaxed hop was traced from end to end, in steps that move no atom by more than about 1 Å, so a short one may have no points but its ends and its top. No frequencies were calculated. Each energy is a single point on 24 k-points, with a search for lower electronic states, extrapolated from a smearing of 0.15 eV. There the program solves a few k-points and interpolates to the rest, and the search's trials take a coarser mesh. The other methods are such single points on r²SCAN+rVV10's deciding structures, on 24 k-points, scaled to their own volume of NiSi: rev-vdW-DF2 (390 eV, lengths × 1.009) and RPBE+D4 (390 eV, lengths × 0.9953). Lengths, charges and moments are r²SCAN+rVV10's. A route is a chain of hops that carries S on without end, at least partly along the named direction, and its migration barrier is its highest point over that defect's lowest form. A guest and its vacancy or extra atom travel together, within about half the cell's width, so routes on which they part are left out. Of the host's atoms only Ni was sent from site to site, so forms and routes with antisites weren't sought, though any that turned up count. They could raise or lower the barrier. Each migration barrier counts from the lowest state in its own cell, so where the interface binds the mover it can have a higher one than the crystal and still carry more.", "known_errors": "In random cases without a gap, a second search, twice as hard and on another potential, changed the easiest direction's value by 0.03 eV on average (2% of the mean value), and by over 0.1 eV in 4 of 32, and the other direction's by 0.02 eV on average (1% of the mean value), and by over 0.1 eV in 3 of 32. In tests, mostly of metals' grain boundaries, a new search in a cell of about twice the area changed the easiest direction's value by 0.15 eV on average (8% of the mean value), and by over 0.1 eV in 7 of 12, and the other direction's by 0.13 eV on average (6% of the mean value), and by over 0.1 eV in 3 of 11. One ordered boundary or interface at 0 K isn't a real one, which is more disordered and has many routes. ", "lab_check": "This sort missed its lab check, of activation energies along wires' interfaces. Differences between liners or caps were off by 0.39 eV, or 128% of their measured size. Real liners and caps are often amorphous, and ours are crystals.", "clean_interface": {"method": "r²SCAN+rVV10", "surface_cells_of_wire_and_partner": [4, 21], "angle_between_their_shortest_lattice_vectors_deg": 12.6, "wire_strain_percent": 0, "partner_principal_strains_percent": [2.4, 1.0], "wire_thickness_A": 15.1, "partner_thickness_A": 6.9, "wire_atoms_in_a_full_layer": 16, "wire_atoms_added_at_the_interface": 2, "wires_outer_layers": [{"atoms": 18, "spacing_from_the_partners_first_layer_A": 3.51}], "pairs_across_the_interface": {"Ni-C": {"shortest_A": 3.1}, "Si-C": {"shortest_A": 3.19}}, "work_of_separation_J_m2": 0.41, "parted_face": "The faces keep the interface's own arrangement or number of atoms, so they aren't both perfect.", "work_of_adhesion_against_a_perfect_face_J_m2": 0.42, "work_of_parting_one_layer_within_the_wire_J_m2": 3.27, "found_by": "learned potentials' searches over translations and the number of the wire's formula units, with the lowest forms relaxed in r²SCAN+rVV10. The orientation and termination were chosen, and the interface was kept sharp."}, "doubts": ["Some of these results are doubtful; see the notes after them."], "in_the_perfect_crystal": [{"defect": "S in place of Ni, with one Ni vacancy", "searched": {"PET-MAD": {"starts": 44, "forms": 34, "paths": 181}, "r²SCAN+rVV10": {"forms": 4, "paths": 3, "further_tops_looked_at": 2}}, "forms": [{"form": "A", "S": {"neighbours_A": {"Si": [2.15, 2.15, 2.18]}, "next_atom_beyond_those_A": 2.82, "Voronoi_volume_A3": 15.6, "from_the_nearest_Ni_site_A": 1.05, "Bader_charge_e": -1.65}, "emptiest_Ni_site_before_it_was_emptied": {"neighbours_A": {"Si": [2.26, 2.3, 2.3, 2.36, 2.38, 2.38], "Ni": [2.64, 2.64, 2.68, 2.68]}, "next_atom_beyond_those_A": 3.34, "Voronoi_volume_A3": 11.4}, "nearest_atom_to_that_site_now_A": 1.59, "S_to_that_A": 1.59, "over_the_lowest_form_eV": {"r²SCAN+rVV10": 0.0}}, {"form": "B", "S": {"neighbours_A": {"Si": [2.1, 2.18, 2.32], "Ni": [2.19]}, "next_atom_beyond_those_A": 2.74, "Voronoi_volume_A3": 14.3, "from_the_nearest_Ni_site_A": 1.48, "Bader_charge_e": -1.51}, "emptiest_Ni_site_before_it_was_emptied": {"neighbours_A": {"Si": [2.26, 2.3, 2.3, 2.36, 2.38, 2.38], "Ni": [2.64, 2.64, 2.68, 2.68]}, "next_atom_beyond_those_A": 3.34, "Voronoi_volume_A3": 11.4}, "nearest_atom_to_that_site_now_A": 1.54, "S_to_that_A": 1.54, "over_the_lowest_form_eV": {"r²SCAN+rVV10": 0.47}}, {"form": "C", "S": {"neighbours_A": {"Si": [2.12, 2.13, 2.34], "Ni": [2.16]}, "next_atom_beyond_those_A": 2.86, "Voronoi_volume_A3": 13.9, "from_the_nearest_Ni_site_A": 1.24, "Bader_charge_e": -1.53}, "emptiest_Ni_site_before_it_was_emptied": {"neighbours_A": {"Si": [2.26, 2.3, 2.3, 2.36, 2.38, 2.38], "Ni": [2.64, 2.64, 2.68, 2.68]}, "next_atom_beyond_those_A": 3.34, "Voronoi_volume_A3": 11.4}, "nearest_atom_to_that_site_now_A": 2.0, "S_to_that_A": 2.13, "over_the_lowest_form_eV": {"r²SCAN+rVV10": 0.92}}], "main_hops": [{"hop": 1, "between_forms": ["B", "B"], "atoms_that_move_A": [["S", 1.4]], "S_at_the_top": {"neighbours_A": {"Si": [2.17, 2.17]}, "next_atom_beyond_those_A": 2.51, "Voronoi_volume_A3": 14.3, "Bader_charge_e": -1.34}, "top_over_its_two_ends_eV": {"r²SCAN+rVV10": [0.63, 0.63]}, "top_over_the_lowest_form_eV": {"r²SCAN+rVV10": 1.1}}, {"hop": 2, "between_forms": ["B", "C"], "atoms_that_move_A": [["Ni", 2.8]], "Ni_at_the_top": {"neighbours_A": {"S": [2.11], "Si": [2.12, 2.25, 2.27, 2.62], "Ni": [2.41, 2.58]}, "next_atom_beyond_those_A": 3.06, "Voronoi_volume_A3": 12.4, "Bader_charge_e": -0.41}, "top_over_its_two_ends_eV": {"r²SCAN+rVV10": [1.68, 1.23]}, "top_over_the_lowest_form_eV": {"r²SCAN+rVV10": 2.15}}], "lowest_route_in_any_direction": {"hops_in_a_repeat": 8, "repeat_A": 3.34, "highest_hop": 2, "migration_barrier_eV": {"r²SCAN+rVV10": 2.15, "rev-vdW-DF2": 1.95, "RPBE+D4": 1.85}}}], "at_the_interface": [{"defect": "S in place of Ni, with one Ni vacancy", "searched": {"PET-MAD": {"starts": 200, "forms": 346, "paths": 329}, "r²SCAN+rVV10": {"forms": 27, "paths": 11, "further_tops_looked_at": 12}}, "forms": [{"form": "A", "S": {"height_A": -0.87, "neighbours_A": {"Si": [2.19, 2.24], "Ni": [2.22]}, "next_atom_beyond_those_A": 2.65, "Voronoi_volume_A3": 18.1, "from_the_nearest_Ni_site_A": 1.68, "Bader_charge_e": -1.18}, "emptiest_Ni_site_before_it_was_emptied": {"height_A": -1.95, "neighbours_A": {"Si": [2.23, 2.31, 2.34, 2.35, 2.54], "Ni": [2.49, 2.53]}, "next_atom_beyond_those_A": 3.09, "Voronoi_volume_A3": 15.8}, "nearest_atom_to_that_site_now_A": 2.08, "S_to_that_A": 6.18, "over_the_lowest_form_eV": {"r²SCAN+rVV10": 0.0}}, {"form": "B", "S": {"height_A": -1.35, "neighbours_A": {"Si": [2.14], "Ni": [2.15]}, "next_atom_beyond_those_A": 2.56, "Voronoi_volume_A3": 20.7, "from_the_nearest_Ni_site_A": 1.5, "Bader_charge_e": -0.95}, "emptiest_Ni_site_before_it_was_emptied": {"height_A": -1.37, "neighbours_A": {"Si": [2.17, 2.17, 2.33], "Ni": [2.4, 2.49, 2.56, 2.71]}, "next_atom_beyond_those_A": 3.1, "Voronoi_volume_A3": 15.2}, "nearest_atom_to_that_site_now_A": 2.12, "S_to_that_A": 2.92, "host_atoms_well_off_their_sites": 1, "over_the_lowest_form_eV": {"r²SCAN+rVV10": 0.55}}, {"form": "C", "S": {"height_A": -1.29, "neighbours_A": {"Si": [2.24, 2.25], "Ni": [2.41]}, "next_atom_beyond_those_A": 3.12, "Voronoi_volume_A3": 22.3, "from_the_nearest_Ni_site_A": 1.3, "Bader_charge_e": -1.18}, "emptiest_Ni_site_before_it_was_emptied": {"height_A": -1.89, "neighbours_A": {"Si": [2.21, 2.23, 2.25, 2.31], "Ni": [2.4, 2.61, 2.63, 2.73]}, "next_atom_beyond_those_A": 3.24, "Voronoi_volume_A3": 14.1}, "nearest_atom_to_that_site_now_A": 1.98, "S_to_that_A": 2.91, "host_atoms_well_off_their_sites": 1, "over_the_lowest_form_eV": {"r²SCAN+rVV10": 0.97}}], "main_hops": [{"hop": 1, "between_forms": ["C", "B"], "atoms_that_move_A": [["Ni", 2.62], ["Ni", 2.32], ["S", 1.71]], "S_at_the_top": {"height_A": -1.24, "neighbours_A": {"Si": [2.22, 2.26], "Ni": [2.44]}, "next_atom_beyond_those_A": 3.08, "Voronoi_volume_A3": 22.2, "Bader_charge_e": -1.18}, "top_over_its_two_ends_eV": {"r²SCAN+rVV10": [0.88, 1.3]}, "top_over_the_lowest_form_eV": {"r²SCAN+rVV10": 1.85}}], "lowest_route_along_[100]": {"highest_hop": 1, "migration_barrier_eV": {"r²SCAN+rVV10": 1.85, "rev-vdW-DF2": 1.76, "RPBE+D4": 1.79}}, "lowest_route_along_[00-1]": {"highest_hop": 1, "migration_barrier_eV": {"r²SCAN+rVV10": 1.85, "rev-vdW-DF2": 1.76, "RPBE+D4": 1.79}}}], "result": {"in the perfect crystal": {"migration_barrier_eV": {"r²SCAN+rVV10": 2.15, "rev-vdW-DF2": 1.95, "RPBE+D4": 1.85}}, "along [100]": {"migration_barrier_eV": {"r²SCAN+rVV10": 1.85, "rev-vdW-DF2": 1.76, "RPBE+D4": 1.79}}, "along [00-1]": {"migration_barrier_eV": {"r²SCAN+rVV10": 1.85, "rev-vdW-DF2": 1.76, "RPBE+D4": 1.79}}, "segregation_energy_eV_negative_if_bound": {"r²SCAN+rVV10": -4.69, "rev-vdW-DF2": -4.22, "RPBE+D4": -4.85}, "easiest_top_over_the_lowest_state_in_the_perfect_crystal_eV": {"r²SCAN+rVV10": -2.84, "rev-vdW-DF2": -2.46, "RPBE+D4": -3.06}, "easiest_direction_less_the_perfect_crystal_eV": {"r²SCAN+rVV10": -0.3, "rev-vdW-DF2": -0.19, "RPBE+D4": -0.06}, "agreement": "The methods agree on the sign. In r²SCAN+rVV10, rev-vdW-DF2 and RPBE+D4 the migration barrier is lower along the interface. They span 0.24 eV, or 80% of the largest.", "with_the_segregation_energy_counted": {"about": "That difference plus the segregation energy is the change in the activation energy of the flux that this defect carries, while it's dilute and in equilibrium with the perfect crystal. A strongly bound one soon fills its sites, and then gains less. Another defect may carry more.", "easiest_direction_less_the_perfect_crystal_eV": {"r²SCAN+rVV10": -4.99, "rev-vdW-DF2": -4.41, "RPBE+D4": -4.9}, "agreement": "The methods agree on the sign. In r²SCAN+rVV10, rev-vdW-DF2 and RPBE+D4 that flux has a lower activation energy along the interface. They span 0.58 eV, or 12% of the largest."}, "log10_rates": {"about": "The common logarithm of (kT/h) exp(−E/kT), per second, with that migration barrier as E. The prefactor is assumed, and entropies and correlation are left out, so it may be off by a few powers of ten. It's for a defect that is already there.", "at_100_C": {"easiest direction": {"r²SCAN+rVV10": -12.1, "rev-vdW-DF2": -10.9, "RPBE+D4": -11.3, "spread": 1.2}, "perfect crystal": {"r²SCAN+rVV10": -16.1, "rev-vdW-DF2": -13.4, "RPBE+D4": -12.1, "spread": 4.0}}, "at_400_C": {"easiest direction": {"r²SCAN+rVV10": -0.7, "rev-vdW-DF2": -0.0, "RPBE+D4": -0.3, "spread": 0.7}, "perfect crystal": {"r²SCAN+rVV10": -2.9, "rev-vdW-DF2": -1.5, "RPBE+D4": -0.7, "spread": 2.2}}}}, "structures": {"of": "S in place of Ni, with one Ni vacancy, at the interface, relaxed in r²SCAN+rVV10", "cell_A": [[5.0979, 5.5565, 0.0], [-10.1958, 11.1131, 0.0], [0.3987, -1.5391, 21.9629]], "interface_at_z_A": 10.98, "symbols": "Si Si Si Si Si Si Si Si C C C C C C C C C C C C C C C C C C C C C C C C C C C C C C C C C C C C C C C C C C Ni Ni Ni Ni Ni Ni Ni Ni Si Si Si Si Si Si Si Si Si Si Si Si Si Si Si Si Si Si Si Si Si Si Si Si Si Si Si Si Si Si Si Si Si Si Si Si Si Si Si Si Si Si Si Si Si Si Si Si Si Si Si Si Si Si Si Si C C C C C C C C C C C C C C C C C C C C C C C C C C C C C C C C C C C C C C C C C C Si Ni Ni Ni Ni Ni Ni Ni Ni Ni Ni Ni Ni Ni Ni Ni Ni Ni Ni Ni Ni Ni Ni Ni Ni Ni Ni Ni Ni Ni Ni Ni Ni Ni Ni Ni Ni Ni Ni Ni Ni Ni Ni Ni Ni Ni Ni Ni Ni Ni Ni Ni Ni Ni Ni Ni S", "lowest_form_A": [[-0.2, 5.09, 19.54], [2.36, 3.11, 19.54], [-5.3, 5.1, 19.55], [-2.74, 3.09, 19.54], [-5.31, 10.66, 19.54], [-2.75, 8.65, 19.55], [-0.19, -0.46, 19.53], [-7.85, 8.66, 19.53], [-3.02, 2.6, 16.07], [1.75, 6.74, 16.07], [2.8, 5.77, 16.07], [2.48, 4.36, 16.07], [3.53, 3.39, 16.07], [-6.99, 13.09, 16.07], [-1.08, 11.06, 16.11], [-1.4, 9.65, 16.11], [-0.35, 8.68, 16.1], [-0.68, 7.27, 16.09], [0.38, 6.3, 16.08], [0.05, 4.89, 16.07], [1.11, 3.92, 16.07], [0.78, 2.51, 16.07], [1.83, 1.54, 16.07], [-8.69, 11.24, 16.07], [-4.24, 13.97, 16.08], [-4.56, 12.56, 16.1], [-3.51, 11.59, 16.11], [-3.83, 10.18, 16.11], [-2.78, 9.21, 16.11], [-3.1, 7.8, 16.1], [-2.05, 6.83, 16.1], [-2.38, 5.42, 16.09], [-1.32, 4.45, 16.08], [-1.65, 3.04, 16.07], [-0.59, 2.06, 16.07], [-0.92, 0.66, 16.06], [0.14, -0.32, 16.07], [-5.29, 14.94, 16.07], [-5.94, 12.12, 16.08], [-6.26, 10.71, 16.09], [-5.21, 9.74, 16.11], [-5.53, 8.33, 16.11], [-4.48, 7.36, 16.11], [-4.8, 5.95, 16.1], [-3.75, 4.98, 16.09], [1.02, 9.12, 16.08], [-7.63, 10.27, 16.08], [-7.96, 8.86, 16.09], [-6.9, 7.89, 16.1], [-2.13, 12.03, 16.11], [0.62, 7.2, 19.62], [3.17, 6.53, 19.61], [-4.48, 7.21, 19.62], [-1.93, 6.53, 19.61], [-4.48, 12.77, 19.61], [-1.94, 12.1, 19.61], [0.63, 1.66, 19.6], [-7.03, 12.1, 19.61], [-0.94, 7.8, 21.14], [1.62, 5.94, 21.14], [-6.05, 7.81, 21.14], [-3.48, 5.94, 21.13], [-6.03, 13.36, 21.15], [-3.49, 11.51, 21.14], [-0.93, 2.23, 21.14], [1.61, 0.4, 21.15], [-0.62, 6.56, 0.84], [1.93, 4.71, 0.84], [-5.73, 6.57, 0.82], [-3.17, 4.69, 0.83], [-5.73, 12.14, 0.83], [-3.18, 10.26, 0.83], [-0.61, 1.01, 0.84], [-8.27, 10.28, 0.84], [-1.36, 9.34, 2.49], [1.2, 7.47, 2.5], [-6.45, 9.37, 2.49], [-3.92, 7.46, 2.48], [-6.45, 14.92, 2.52], [-3.9, 13.05, 2.5], [-1.35, 3.78, 2.52], [1.2, 1.94, 2.53], [-0.64, 6.57, 4.14], [1.94, 4.72, 4.18], [-5.72, 6.55, 4.15], [-3.2, 4.69, 4.15], [-5.69, 12.15, 4.16], [-3.2, 10.24, 4.12], [-0.62, 1.02, 4.19], [-8.26, 10.29, 4.19], [-1.39, 9.3, 5.77], [1.2, 7.5, 5.83], [-6.4, 9.37, 5.8], [-3.97, 7.45, 5.81], [3.78, 3.81, 5.85], [-3.88, 13.08, 5.81], [-1.41, 3.8, 5.86], [1.21, 1.96, 5.86], [-0.62, 6.56, 7.4], [1.85, 4.73, 7.46], [-5.98, 6.28, 7.52], [-3.29, 4.86, 7.59], [-5.64, 12.16, 7.54], [-3.12, 10.14, 7.43], [-0.66, 1.08, 7.53], [-8.21, 10.3, 7.45], [-2.16, 10.72, 9.56], [1.06, 7.48, 9.16], [-6.38, 9.48, 9.13], [-4.07, 7.14, 9.14], [3.6, 3.9, 9.11], [-3.59, 12.88, 9.1], [-1.42, 3.99, 9.13], [1.21, 1.89, 9.09], [2.18, 8.06, 12.72], [0.8, 7.62, 12.72], [2.9, 5.68, 12.74], [1.53, 5.23, 12.73], [3.63, 3.3, 12.83], [2.26, 2.85, 12.78], [-0.98, 10.97, 12.78], [-2.36, 10.52, 12.8], [-0.25, 8.59, 12.74], [-1.63, 8.14, 12.75], [0.48, 6.2, 12.72], [-0.9, 5.76, 12.72], [1.2, 3.82, 12.74], [-0.17, 3.38, 12.72], [1.93, 1.44, 12.8], [0.56, 1.0, 12.78], [-4.13, 13.88, 12.9], [-5.51, 13.44, 12.87], [-3.41, 11.5, 12.83], [-4.78, 11.06, 12.82], [-2.68, 9.12, 12.78], [-4.05, 8.67, 12.78], [-1.95, 6.73, 12.74], [-3.33, 6.29, 12.75], [-1.22, 4.35, 12.72], [-2.6, 3.91, 12.72], [-0.49, 1.97, 12.74], [-1.87, 1.53, 12.73], [0.24, -0.41, 12.83], [3.96, 4.7, 12.8], [-5.84, 12.03, 12.83], [-7.21, 11.58, 12.82], [-5.11, 9.64, 12.8], [-6.48, 9.2, 12.82], [-4.38, 7.26, 12.77], [-5.75, 6.82, 12.79], [-3.65, 4.88, 12.73], [0.07, 10.0, 12.75], [-7.53, 10.18, 12.84], [-8.91, 9.73, 12.88], [-6.8, 7.79, 12.82], [-3.08, 12.91, 12.85], [-1.21, 8.43, 9.37], [-1.82, 4.42, 21.16], [0.73, 3.76, 21.15], [-1.83, 9.98, 21.15], [-4.37, 3.76, 21.15], [-6.92, 9.99, 21.15], [-4.38, 9.33, 21.15], [3.29, 4.43, 21.16], [-9.47, 9.33, 21.15], [0.25, 8.75, 0.85], [-2.3, 2.51, 0.86], [-4.86, 8.76, 0.85], [-2.31, 8.06, 0.86], [-4.85, 14.33, 0.87], [-7.41, 8.08, 0.87], [0.25, 3.21, 0.87], [-7.4, 13.64, 0.88], [-2.23, 5.96, 2.49], [0.33, 5.29, 2.52], [-2.22, 11.53, 2.49], [-4.78, 5.28, 2.48], [-7.31, 11.55, 2.52], [-4.77, 10.87, 2.48], [2.89, 5.98, 2.51], [-9.86, 10.87, 2.52], [0.23, 8.75, 4.14], [-2.31, 2.52, 4.17], [-4.87, 8.75, 4.14], [-2.34, 8.05, 4.11], [-4.84, 14.34, 4.15], [-7.4, 8.09, 4.13], [0.24, 3.21, 4.19], [-7.39, 13.66, 4.18], [-2.26, 5.96, 5.77], [0.31, 5.28, 5.76], [-2.25, 11.51, 5.74], [-4.81, 5.27, 5.84], [-7.28, 11.58, 5.8], [-4.74, 10.88, 5.83], [2.88, 6.01, 5.86], [-9.86, 10.89, 5.85], [0.2, 8.77, 7.41], [-2.37, 2.61, 7.6], [-4.84, 8.65, 7.55], [-2.36, 8.01, 7.37], [-4.81, 14.33, 7.47], [-7.39, 8.14, 7.37], [0.2, 3.23, 7.49], [2.85, 2.54, 7.5], [-2.13, 6.18, 9.08], [0.34, 5.34, 9.03], [-6.32, 7.26, 9.45], [-7.24, 11.56, 8.99], [-4.55, 10.85, 9.0], [2.83, 6.0, 9.0], [0.39, -0.23, 8.99], [-4.72, 14.52, 10.11]], "top_of_the_easiest_route_A": [[-0.2, 5.09, 19.54], [2.36, 3.11, 19.54], [-5.3, 5.1, 19.55], [-2.74, 3.09, 19.54], [-5.31, 10.66, 19.54], [-2.75, 8.65, 19.55], [-0.19, -0.46, 19.53], [-7.85, 8.66, 19.53], [-3.02, 2.6, 16.07], [1.75, 6.74, 16.07], [2.8, 5.77, 16.07], [2.48, 4.36, 16.07], [3.53, 3.39, 16.07], [-6.99, 13.09, 16.07], [-1.08, 11.06, 16.11], [-1.4, 9.65, 16.11], [-0.35, 8.68, 16.1], [-0.68, 7.27, 16.09], [0.38, 6.3, 16.08], [0.05, 4.89, 16.07], [1.11, 3.92, 16.07], [0.78, 2.51, 16.07], [1.83, 1.54, 16.07], [-8.69, 11.24, 16.07], [-4.24, 13.97, 16.08], [-4.56, 12.56, 16.1], [-3.51, 11.59, 16.11], [-3.83, 10.18, 16.11], [-2.78, 9.21, 16.11], [-3.1, 7.8, 16.1], [-2.05, 6.83, 16.1], [-2.38, 5.42, 16.09], [-1.32, 4.45, 16.08], [-1.65, 3.04, 16.07], [-0.59, 2.06, 16.07], [-0.92, 0.66, 16.06], [0.14, -0.32, 16.07], [-5.29, 14.94, 16.07], [-5.94, 12.12, 16.08], [-6.26, 10.71, 16.09], [-5.21, 9.74, 16.11], [-5.53, 8.33, 16.11], [-4.48, 7.36, 16.11], [-4.8, 5.95, 16.1], [-3.75, 4.98, 16.09], [1.02, 9.12, 16.08], [-7.63, 10.27, 16.08], [-7.96, 8.86, 16.09], [-6.9, 7.89, 16.1], [-2.13, 12.03, 16.11], [0.62, 7.2, 19.62], [3.17, 6.53, 19.61], [-4.48, 7.21, 19.62], [-1.93, 6.53, 19.61], [-4.48, 12.77, 19.61], [-1.94, 12.1, 19.61], [0.63, 1.66, 19.6], [-7.03, 12.1, 19.61], [-0.94, 7.8, 21.14], [1.62, 5.94, 21.15], [-6.05, 7.8, 21.15], [-3.49, 5.94, 21.14], [-6.03, 13.36, 21.15], [-3.49, 11.51, 21.14], [-0.93, 2.24, 21.14], [1.62, 0.4, 21.15], [-0.62, 6.56, 0.84], [1.94, 4.71, 0.84], [-5.73, 6.56, 0.83], [-3.17, 4.7, 0.83], [-5.72, 12.12, 0.84], [-3.18, 10.26, 0.84], [-0.6, 1.02, 0.83], [-8.27, 10.27, 0.84], [-1.37, 9.35, 2.5], [1.21, 7.47, 2.5], [-6.45, 9.36, 2.51], [-3.92, 7.47, 2.5], [-6.43, 14.91, 2.52], [-3.93, 13.03, 2.52], [-1.34, 3.8, 2.5], [1.2, 1.93, 2.53], [-0.63, 6.58, 4.14], [1.98, 4.71, 4.18], [-5.73, 6.55, 4.16], [-3.16, 4.7, 4.14], [-5.69, 12.1, 4.24], [-3.23, 10.26, 4.18], [-0.6, 1.01, 4.18], [-8.29, 10.27, 4.18], [-1.35, 9.31, 5.79], [1.24, 7.5, 5.8], [-6.44, 9.34, 5.8], [-3.93, 7.45, 5.84], [3.81, 3.76, 5.86], [-3.91, 13.1, 5.91], [-1.41, 3.8, 5.81], [1.22, 1.94, 5.82], [-0.56, 6.52, 7.45], [1.95, 4.73, 7.43], [-5.84, 6.45, 7.4], [-3.2, 4.78, 7.57], [-6.24, 11.74, 7.79], [-3.07, 10.14, 7.43], [-0.53, 1.04, 7.59], [-8.26, 10.14, 7.48], [-2.14, 10.82, 9.57], [1.12, 7.42, 9.17], [-6.44, 9.59, 9.1], [-3.95, 7.26, 9.12], [3.19, 3.77, 9.51], [-3.45, 12.96, 9.35], [-1.42, 3.95, 9.16], [0.98, 2.88, 9.38], [2.1, 8.06, 12.76], [0.73, 7.61, 12.76], [2.83, 5.67, 12.77], [1.46, 5.23, 12.77], [3.56, 3.29, 12.78], [2.18, 2.85, 12.79], [-1.05, 10.97, 12.77], [-2.43, 10.52, 12.77], [-0.32, 8.58, 12.76], [-1.7, 8.14, 12.76], [0.4, 6.2, 12.76], [-0.97, 5.76, 12.76], [1.13, 3.82, 12.78], [-0.24, 3.38, 12.78], [1.86, 1.44, 12.79], [0.48, 1.0, 12.8], [-4.21, 13.88, 12.77], [-5.58, 13.43, 12.77], [-3.48, 11.5, 12.77], [-4.86, 11.05, 12.76], [-2.75, 9.11, 12.77], [-4.13, 8.67, 12.76], [-2.02, 6.73, 12.75], [-3.4, 6.29, 12.76], [-1.3, 4.35, 12.76], [-2.67, 3.91, 12.75], [-0.57, 1.97, 12.79], [-1.94, 1.53, 12.77], [0.16, -0.41, 12.79], [3.88, 4.7, 12.78], [-5.91, 12.02, 12.76], [-7.28, 11.58, 12.76], [-5.18, 9.64, 12.76], [-6.55, 9.2, 12.76], [-4.45, 7.26, 12.76], [-5.82, 6.82, 12.77], [-3.72, 4.88, 12.75], [0.0, 9.99, 12.76], [-7.61, 10.17, 12.76], [-8.98, 9.73, 12.77], [-6.88, 7.79, 12.77], [-3.16, 12.9, 12.77], [-1.08, 8.54, 9.37], [-1.82, 4.42, 21.16], [0.73, 3.76, 21.15], [-1.83, 9.98, 21.16], [-4.37, 3.76, 21.14], [-6.92, 9.98, 21.15], [-4.38, 9.32, 21.15], [3.29, 4.43, 21.16], [-9.47, 9.33, 21.14], [0.24, 8.75, 0.86], [-2.29, 2.51, 0.87], [-4.86, 8.76, 0.85], [-2.31, 8.06, 0.86], [-4.85, 14.32, 0.86], [-7.41, 8.07, 0.89], [0.26, 3.2, 0.88], [-7.4, 13.63, 0.88], [-2.22, 5.98, 2.49], [0.35, 5.29, 2.52], [-2.24, 11.52, 2.51], [-4.78, 5.29, 2.49], [-7.3, 11.54, 2.53], [-4.77, 10.85, 2.52], [2.9, 5.98, 2.5], [-9.85, 10.86, 2.5], [0.24, 8.76, 4.13], [-2.29, 2.51, 4.14], [-4.87, 8.74, 4.17], [-2.34, 8.06, 4.14], [-4.84, 14.3, 4.2], [-7.41, 8.06, 4.12], [0.26, 3.21, 4.18], [-7.37, 13.63, 4.17], [-2.22, 5.96, 5.8], [0.34, 5.31, 5.75], [-2.26, 11.5, 5.77], [-4.76, 5.25, 5.79], [-7.32, 11.54, 5.82], [-4.81, 10.92, 6.01], [2.92, 6.01, 5.83], [-9.85, 10.92, 5.88], [0.26, 8.74, 7.42], [-2.3, 2.56, 7.57], [-4.85, 8.68, 7.55], [-2.31, 8.0, 7.42], [-5.27, 15.04, 7.83], [-7.41, 8.06, 7.38], [0.21, 3.26, 7.31], [2.72, 2.55, 7.52], [-2.06, 6.13, 9.1], [0.43, 5.22, 9.07], [-6.23, 7.37, 9.46], [-4.97, 5.19, 9.03], [-4.52, 10.89, 8.93], [2.92, 5.98, 9.07], [-5.61, 13.18, 9.31], [0.12, 0.87, 9.75]]}, "notes_on_the_results": {"doubts": ["For S in place of Ni, with one Ni vacancy, at the interface: its route along [100] passes a form with an atom on another element's site, and such routes weren't sought systematically.", "For S in place of Ni, with one Ni vacancy, at the interface: its route along [00-1] passes a form with an atom on another element's site, and such routes weren't sought systematically.", "For S in place of Ni, with one Ni vacancy, at the interface: its highest hop along [100] moves 3 atoms at once, by 6.7 Å in all, in a cell only 7.5 Å wide, so its barrier may depend on that width.", "For S in place of Ni, with one Ni vacancy, at the interface: its highest hop along [00-1] moves 3 atoms at once, by 6.7 Å in all, in a cell only 7.5 Å wide, so its barrier may depend on that width.", "For S in place of Ni, with one Ni vacancy, in the perfect crystal: in RPBE+D4, the program warns that its dispersion energy at its highest point in any direction may not compare with other structures'.", "At the interface a lone Ni vacancy's lowest route passes through antisites in r²SCAN+rVV10. Those weren't sought systematically beside the guest, so the guest's barrier may be too high, and its values don't compare with that vacancy's."]}, "run_times": ["r²SCAN+rVV10 stresses of the perfect crystal, for its lattice, in the DFT code (8 atoms): 113 s on 16 vCPUs (AMD EPYC).", "search for forms and paths on the learned potential PET-MAD, 2 runs (213 atoms): 5 to 15,472 s each on 16 vCPUs (AMD EPYC).", "r²SCAN+rVV10 relaxations of forms, paths and saddles in the DFT code, 14 runs (213 atoms): 13 to 240 s each on one H100.", "force constants on the learned potential PET-MAD, from which DFT's optimiser starts, 11 runs (213 atoms): 63 to 554 s each on 8 vCPUs (AMD EPYC, Intel Xeon).", "search for forms and paths on the learned potential PET-MAD, 13 runs (95 to 213 atoms): 2 to 1,940 s each on 8 vCPUs (AMD EPYC, Intel Xeon).", "r²SCAN+rVV10 single point, with a search for lower electronic states, in the DFT code, 5 runs (213 to 214 atoms): 43 to 54 s each on one H100.", "rev-vdW-DF2 stresses of the perfect crystal, for its lattice, in the DFT code (8 atoms): 86 s on 16 vCPUs (AMD EPYC).", "rev-vdW-DF2 single point, with a search for lower electronic states, in the DFT code, 2 runs (213 atoms): 24 to 29 s each on one H100.", "RPBE+D4 stresses of the perfect crystal, for its lattice, in the DFT code (8 atoms): 76 s on 16 vCPUs (AMD EPYC).", "RPBE+D4 single point, with a search for lower electronic states, in the DFT code, 2 runs (213 atoms): 24 to 25 s each on one H100.", "rev-vdW-DF2 single point, with a search for lower electronic states, in the DFT code (214 atoms): 29 s on one H200.", "RPBE+D4 single point, with a search for lower electronic states, in the DFT code (214 atoms): 21 s on one H200.", "r²SCAN+rVV10 relaxations of forms, paths and saddles in the DFT code, 6 runs (95 atoms): 240 to 629 s each on 8 vCPUs (AMD EPYC 9755).", "r²SCAN+rVV10 single point, with a search for lower electronic states, in the DFT code, 6 runs (95 to 96 atoms): 505 to 702 s each on 8 vCPUs (AMD EPYC, AMD EPYC 9755).", "rev-vdW-DF2 single point, with a search for lower electronic states, in the DFT code, 3 runs (95 to 96 atoms): 318 to 333 s each on 8 vCPUs (AMD EPYC, AMD EPYC 9755).", "RPBE+D4 single point, with a search for lower electronic states, in the DFT code, 3 runs (95 to 96 atoms): 258 to 301 s each on 8 vCPUs (AMD EPYC, AMD EPYC 9755)."]}